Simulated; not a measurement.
{"formula": "La2PdAuZn4", "space_group": "Amm2", "property": "relaxed structure and formation energy", "method": {"name": "r²SCAN", "program": "dft", "known_error": "On alloys and other crystals with few anions or none in our tests, it missed measured formation enthalpies by 0.05 eV per atom and volumes by 1.5% on average. Its competing phases and elements may have used any of our builds. Put on one zero, their energies agreed within 0.13 meV per atom in nine of ten, but about one magnetic run in fifty ended in another state."}, "notes": ["A learned potential took the relaxation's first steps, and DFT finished it. No distortion of lower symmetry was looked for, except any that an order of spins or orbitals brings, so the crystal may be unstable against one.", "The values with spin–orbit coupling rest on a further run, with no atom moved. All the others leave it out.", "The hull is built from a list of measured and predicted phases of these elements, in the same method. Most of those were relaxed by a learned potential and then loosely by DFT, which in a few left the potential's cell as it was.", "In our tests the cohesive energies of 22 transition metals missed by 0.4 eV per atom on average, and a compound carries its elements' errors in proportion.", "The states at the Fermi level are averaged over about 0.1 eV.", "A label such as La1 counts that element's sites, in the structure's order.", "The formation energy is relative to double hcp La, fcc Pd (ferromagnetic in r²SCAN, unlike the real metal; the moments lower that metal by about 10 meV per Pd atom), fcc Au and hcp Zn.", "Our list of phases has no other structure of this formula, so none was compared."], "structure": {"cell": {"a": 7.049, "b": 4.561, "c": 10.046}, "sites": [["La", "2a", 0, 0, 0], ["La", "2b", 0.5, 0, 0.1669], ["Pd", "2a", 0, 0, 0.2859], ["Au", "2b", 0.5, 0, 0.8728], ["Zn", "4c", 0.1832, 0, 0.7115], ["Zn", "4c", 0.3095, 0, 0.45]], "relaxed_in": "r²SCAN", "before_relaxation": {"source": "a calculated one from the Open Quantum Materials Database", "space_group": "Amm2", "cell": {"a": 7.064, "b": 4.593, "c": 10.117}, "sites": [["La", "2a", 0, 0, 0], ["La", "2b", 0.5, 0, 0.1696], ["Pd", "2a", 0, 0, 0.2869], ["Au", "2b", 0.5, 0, 0.8751], ["Zn", "4c", 0.184, 0, 0.7112], ["Zn", "4c", 0.3078, 0, 0.4529]]}}, "values": {"formation_energy_eV_per_atom": -0.588, "energy_above_hull_meV_per_atom": 25, "cohesive_energy_eV_per_atom": 3.25, "band_gap_eV": 0.0, "states_at_fermi_level_per_eV_per_atom": 0.5, "unenhanced_sommerfeld_coefficient_mJ_per_K2_per_mol_of_atoms": 1.18, "density_g_per_cm3": 8.67, "volume_Å3_per_atom": 20.19, "magnetic_order": "none", "formation_energy_with_spin_orbit_eV_per_atom": -0.597, "band_gap_with_spin_orbit_eV": 0.0, "states_at_fermi_level_with_spin_orbit_per_eV_per_atom": 0.49, "dimensions_of_bonding": 3, "is_polar": true, "nearest_neighbours_Å": {"Zn–Zn": 2.58, "Pd–Zn": 2.73, "Au–Zn": 2.76, "La–Pd": 2.87, "La–Au": 2.95}, "neighbours": {"La1": "3 Pd (1 at 2.87 and 2 at 3.13 Å), 10 Zn (2 at 3.17, 4 at 3.20 and 4 at 3.37 Å), 2 Au at 3.75 Å and 2 La at 3.90 Å", "La2": "3 Au (1 at 2.95 and 2 at 3.08 Å), 10 Zn (2 at 3.14, 4 at 3.22 and 4 at 3.43 Å), 2 Pd at 3.72 Å and 2 La at 3.90 Å", "Pd": "6 Zn at 2.73 Å and 3 La (1 at 2.87 and 2 at 3.13 Å)", "Au": "6 Zn at 2.76 Å and 3 La (1 at 2.95 and 2 at 3.08 Å)", "Zn1": "2 Zn at 2.58 and 2.77 Å, 2 Pd at 2.73 Å, 1 Au at 2.76 Å and 5 La (1 at 3.17, 2 at 3.22 and 2 at 3.37 Å)", "Zn2": "2 Zn at 2.69 and 2.77 Å, 1 Pd at 2.73 Å, 2 Au at 2.76 Å and 5 La (1 at 3.14, 2 at 3.20 and 2 at 3.43 Å) [2 more Zn at 3.43 Å]"}, "lowest_mixture_of_other_formulas": [{"formula": "LaAuZn", "space_group": "Pnma", "share_of_atoms": 0.375, "formation_energy_eV_per_atom": -0.725, "structure_is_by_analogy": true}, {"formula": "LaPd2Zn3", "space_group": "P6/mmm", "share_of_atoms": 0.25, "formation_energy_eV_per_atom": -0.64, "structure_is_by_analogy": true}, {"formula": "LaZn4", "space_group": "Cmcm", "share_of_atoms": 0.208, "formation_energy_eV_per_atom": -0.372, "structure_is_from": "the Materials Project"}, {"formula": "LaPdZn2", "space_group": "Cmcm", "share_of_atoms": 0.167, "formation_energy_eV_per_atom": -0.618, "structure_is_by_analogy": true}], "energy_above_that_mixture_meV_per_atom": 25}, "notes_on_the_results": {"notes": ["No lower state came from starting with parallel or opposed spins."]}, "run_times": {"relaxation_and_ground_state": ["The learned potential PET-MAD, first guess at the structure, which DFT may not use (8 atoms): 12 s on 4 vCPUs (AMD EPYC).", "r²SCAN single point, 8 runs (8 atoms): from 14 s (240 k-points, light settings) to 34 s (576 k-points) on 4 vCPUs (AMD EPYC), summing to 3.0 min.", "r²SCAN single point, 4 runs (16 atoms, spin-polarised, light settings): from 18 s (120 k-points) to 33 s (150 k-points) on 16 vCPUs (AMD EPYC), summing to 94 s.", "r²SCAN relaxation, 2 runs (8 atoms): 15 s (240 k-points, 6 steps) and 19 s (576 k-points, 5 steps) on 16 vCPUs (AMD EPYC).", "r²SCAN single point with band energies (8 atoms, 288 k-points, bands at 262 k-points): 19 s on 16 vCPUs (AMD EPYC).", "r²SCAN single point with density of states (8 atoms, 108 k-points, 864-point k-mesh for the density of states): 31 s on 4 vCPUs (AMD EPYC).", "r²SCAN+SOC single point with density of states (8 atoms, 108 k-points, 864-point k-mesh for the density of states): 30 s on 16 vCPUs (AMD EPYC).", "Together these used 62 vCPU-minutes."]}}